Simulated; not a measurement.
{"formula": "La2CuAu3Ge4", "space_group": "P-4m2", "property": "orbital make-up of the electronic states", "method": {"name": "r²SCAN, with Löwdin's projections of the states", "program": "our DFT code", "known_error": "In our tests on 61 crystals, our DFT code and VASP agreed within 0.05 eV on a centre and 1 point on a share nine times in ten, but another choice of orbitals often changes a share by 10 to 60% of itself, and typically moves a centre by 0.1 eV, or by 0.3 for an early metal's d and 0.7 for a metal's p."}, "notes": ["Our DFT code projects the states on free atoms' orbitals, made orthogonal by Löwdin's method, and our own script averages over energy, so counts and shares are approximate.", "A shell's centre is the mean energy of the middle 80% of its filled states, over all its element's atoms, and its marks are the means around their 10% and 90% points. Its count includes its share of the bonds, so a formally empty shell has one too.", "Energies are from the Fermi level, and states are counted down to −12 eV, or −17 for La 5d, Ge 4s and Ge 4p. A shell may have gaps between its marks, so its centre is a mean and needn't be a level. Weight in a distant band can pull a mark far out, and the centre too.", "Densities of states are of both spins, and are converged to about 5%, except beside narrow peaks and in dips. Those at the Fermi level are averaged over about 0.1 eV, so beside a steep edge they take in its tail.", "The rest of the states lies in shells that aren't named, such as most elements' outer s, or in no orbital, as between the atoms. Most metals' empty p shells aren't projected on, so their neighbours' counts and shares take in part of that weight.", "The d shell of La is wide enough to take in part of the neighbours' states, so its weight in the filled states and at the Fermi level can be too high.", "The f shell of La is empty in the free atom, so its count is mixed in from other states, and its weight in the filled states and at the Fermi level depends much on the projection.", "These states are calculated without spin–orbit coupling, which would split Au 5d."], "values": {"filled_shells": {"La 5d": {"electrons_per_atom": 2.1, "centre_eV": -2.73, "lower_mark_eV": -8.1, "upper_mark_eV": -0.4}, "La 4f": {"electrons_per_atom": 0.2, "centre_eV": -1.9, "lower_mark_eV": -5.9, "upper_mark_eV": -0.2}, "Cu 3d": {"electrons_per_atom": 9.7, "centre_eV": -3.04, "lower_mark_eV": -3.6, "upper_mark_eV": -2.1}, "Au 5d": {"electrons_per_atom": 9.5, "centre_eV": -5.54, "lower_mark_eV": -6.7, "upper_mark_eV": -3.7}, "Ge 4s": {"electrons_per_atom": 1.5, "centre_eV": -8.7, "lower_mark_eV": -10.9, "upper_mark_eV": -2.6}, "Ge 4p": {"electrons_per_atom": 3.0, "centre_eV": -3.4, "lower_mark_eV": -6.8, "upper_mark_eV": -0.7}}, "states_at_the_fermi_level_per_eV_per_atom": 0.33, "mean_states_per_eV_per_atom_in_ranges_from_the_fermi_level": {"−1.5 to 0 eV": 0.46, "−0.3 to 0 eV": 0.38, "0 to 0.3 eV": 0.34, "0 to 1.5 eV": 0.31}, "shares_at_the_fermi_level_percent": {"Ge 4p": 38, "La 5d": 30, "Au 5d": 10, "La 4f": 5, "Ge 4s": 4, "Cu 3d": 4, "the rest": 8}, "states_at_the_fermi_level_per_eV_per_atom_of_its_element": {"La 5d": 0.5, "La 4f": 0.09, "Cu 3d": 0.12, "Au 5d": 0.11, "Ge 4s": 0.035, "Ge 4p": 0.31}}, "structure": {"cell": {"a": 4.41, "c": 10.511}, "sites": [["La", "2g", 0, 0.5, 0.2423], ["Cu", "1a", 0, 0, 0], ["Au", "1b", 0.5, 0.5, 0], ["Au", "2g", 0, 0.5, 0.6334], ["Ge", "1c", 0.5, 0.5, 0.5], ["Ge", "1d", 0, 0, 0.5], ["Ge", "2g", 0, 0.5, 0.8739]], "relaxed_in": "r²SCAN", "starting_structure": "a calculated one from the Alexandria database"}, "ground_state": {"method": "r²SCAN", "program": "our DFT code", "energy_above_hull_meV_per_atom": 17, "magnetic_order": "none"}, "notes_on_the_results": {"notes": ["Within 1.5 eV of the Fermi level the density of states, per eV and atom and averaged over about 0.1 eV, is highest (0.71) at the upper end of that range. Within 1.5 eV of the Fermi level it is lowest (0.18) at +0.55 eV."]}, "run_times": {"this_property": ["Our DFT code, r²SCAN single point with density of states (10 atoms, 256 k-points, 1,575-point k-mesh for the density of states): 36 s on 16 vCPUs (AMD EPYC)."]}}